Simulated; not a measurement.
{"formula": "NaLaMgTeO6", "space_group": "P2_1/m", "property": "point defect", "of": {"defect": "O vacancy", "site": ["O", "2e", 0.8069, 0.25, 0.9931]}, "method": {"name": "HSE06 supercell at one k-point, with the atoms held where r²SCAN left them after a search in PBEsol, and corrected for its size", "program": "VASP 6.6.1, with our DFT code for the band gap and the permittivities, and pydefect 0.10.1 for the correction", "known_error": "Seven anion vacancies' levels were 0.5 eV from measured ones on average."}, "notes": ["VASP then ran HSE06 on three of the defect's structures and on the perfect cell, with the atoms held. Those are the states that were stable in r²SCAN or might become so, and the hybrid hasn't tested any other charge. The valence-band top is the perfect cell's highest level, moved by r²SCAN's step from its k-point to the true top, and the gap of 4.7 eV is HSE06's by our DFT code. These values leave out spin–orbit coupling, which hardly changes the ground state's gap.", "The remaining notes are on the crystal's structure and ground state.", "The gap in r²SCAN is typically 20 to 30% too narrow, by our tests."], "caution": "Some of these results are doubtful; see the notes after them.", "structure": {"cell": {"a": 5.569, "b": 5.542, "c": 7.86, "beta": 90.29}, "sites": [["Na", "2e", 0.2364, 0.25, 0.4993], ["La", "2e", 0.2451, 0.25, 0.0012], ["Mg", "2e", 0.7484, 0.25, 0.2682], ["Te", "2e", 0.7445, 0.25, 0.7434], ["O", "2e", 0.6695, 0.25, 0.5132], ["O", "2e", 0.8069, 0.25, 0.9931], ["O", "4f", 0.0162, 0.5051, 0.2662], ["O", "4f", 0.4951, 0.509, 0.2008]], "relaxed_in": "r²SCAN", "starting_structure": "a calculated one from the Materials Project"}, "values": {"host_band_gap_eV": 4.72, "stable_charges": [2, 0], "further_charges_may_be_stable": true, "transition_levels": [{"charges": "+2/0", "above_valence_band_eV": 2.75, "below_conduction_band_eV": 1.96}]}, "ground_state": {"method": "r²SCAN", "program": "our DFT code", "energy_above_hull_meV_per_atom": 0, "magnetic_order": "none"}, "notes_on_the_results": {"notes": ["By its imaginary polar vibration the perfect crystal would distort at 0 K, and these numbers are for the undistorted form.", "Charges from +2 to 0 were calculated, in a supercell of 80 atoms whose images lie 11.1 Å apart. There, at one mean-value k-point, away from Γ, VASP relaxed nine defect structures with PBEsol, and then, with r²SCAN, the best at each charge that the defect held. A relaxation stops, often at its first step in the second functional, once it is predicted to gain under 4 meV more in the first or 8 meV in the second, and that gain is counted. One that runs out of steps may have up to 50 meV left. The size correction (after Kumagai and Oba) uses a static permittivity taken as 14 to 69 by axis. In our DFT code's perturbation theory with r²SCAN a polar vibration is imaginary, at 55i cm⁻¹, so the crystal has no static permittivity of its own, and that vibration is taken as real and very soft. Of three sites it is on the one that is lowest at a charge of +2, by 0.29 and 0.54 eV in PBEsol. Its other charges were started only there, and on another site its levels may differ. Of the four sites that O has, only three were calculated.", "As the Fermi level rises through the gap, the defect's charge goes from +2 to 0. (+2/0) lies 2.75 eV above the valence-band top and 1.96 eV below the conduction-band bottom. It takes more than one electron at once (negative U), and there the charge +1 lies 0.11 eV higher. No negative state was found to be stable in the gap.", "Counting from the valence-band top, the study from r²SCAN's energies, in the same gap, has (+2/0) at 2.73 eV.", "At a charge of +2, its nearest Te (at first 1.99 Å away) moves about 0.1 Å outwards, and its nearest Mg (at first 2.19 Å away) moves about 0.15 Å outwards. At a charge of 0, its nearest Te (at first 1.99 Å away) moves about 0.2 Å inwards, and its nearest Mg (at first 2.19 Å away) moves about 0.1 Å outwards.", "No run was made at a negative charge, since the search stops where PBEsol shows no level of the defect's own for more electrons, so such a state isn't ruled out.", "HSE06 often makes so wide a gap too narrow, by a few tenths of an eV or, in the widest, by over 2 eV, so levels may lie further from one edge or both than is given, and one just inside the true gap may be missed."]}, "run_times": {"this_property": ["Our DFT code, r²SCAN single point (20 atoms, 36 k-points): 9 s on 4 vCPUs (AMD EPYC).", "Our DFT code, HSE06 single point with band energies (20 atoms, 24 k-points, bands at 2 k-points): 61 s on 16 vCPUs (AMD EPYC).", "Our DFT code, r²SCAN single point with band energies (20 atoms, 72 k-points, bands at 4 k-points): 19 s on 4 vCPUs (AMD EPYC).", "Our DFT code, r²SCAN DFPT Γ-point phonons, permittivity and Born charges with their ground state (20 atoms, 36 k-points, further k-points of its own for the field's response): 44 s on 16 vCPUs (AMD EPYC).", "pydefect, finite-size charge corrections, 10 runs: 2 s each on 4 vCPUs, summing to 20 s.", "Its runs, timed or not, include those on the perfect crystal, and the semilocal search for the defect's structures."]}}